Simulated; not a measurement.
{"formula": "In2AlSb3", "space_group": "I-4m2", "property": "orbital make-up of the electronic states", "method": {"name": "r²SCAN+rVV10, with Löwdin's projections of the states", "program": "our DFT code", "known_error": "In our tests on 61 crystals, our DFT code and VASP agreed within 0.05 eV on a centre and 1 point on a share nine times in ten, but another choice of orbitals often changes a share by 10 to 60% of itself, and typically moves a centre by 0.1 eV, or by 0.3 for an early metal's d and 0.7 for a metal's p."}, "notes": ["Our DFT code projects the states on free atoms' orbitals, made orthogonal by Löwdin's method, and our own script averages over energy, so counts and shares are approximate.", "A shell's centre is the mean energy of the middle 80% of its filled states, over all its element's atoms, and its marks are the means around their 10% and 90% points. Its count includes its share of the bonds, so a formally empty shell has one too.", "Energies are from the valence-band top, and states are counted down to −17 eV. A shell may have gaps between its marks, so its centre is a mean and needn't be a level. Weight in a distant band can pull a mark far out, and the centre too.", "The shares of the highest filled and the lowest empty state are means over any states that are degenerate with them. Those within 0.3 eV can differ, since a flatter band nearby can outweigh that state.", "The rest of the states lies in shells that aren't named, such as most elements' outer s, or in no orbital, as between the atoms.", "These states are calculated without spin–orbit coupling, which would split In 5p and Sb 5p.", "The remaining notes are on the crystal's structure and ground state.", "Without spin–orbit coupling, a narrow gap in r²SCAN+rVV10 of a compound of Sb, Te, Hg or Tl can be too wide as well as too narrow.", "With spin–orbit coupling a gap in r²SCAN+rVV10 is usually too narrow, so it needn't be nearer the real one than the gap without."], "caution": "Some of these results are doubtful; see the notes after them.", "structure": {"cell": {"a": 4.519, "c": 19.214}, "sites": [["In", "4e", 0, 0, 0.3365], ["Al", "2a", 0, 0, 0], ["Sb", "2c", 0, 0.5, 0.25], ["Sb", "4f", 0, 0.5, 0.5762]], "relaxed_in": "r²SCAN+rVV10", "starting_structure": "a calculated one, made by putting other elements into a structure from the Materials Project or the Crystallography Open Database and relaxing it with the learned potential PET-OMat"}, "values": {"filled_shells": {"In 5s": {"electrons_per_atom": 1.1, "centre_eV": -5.95, "lower_mark_eV": -10.0, "upper_mark_eV": -3.3}, "In 5p": {"electrons_per_atom": 1.9, "centre_eV": null, "lower_mark_eV": null, "upper_mark_eV": -1.0}, "Al 3p": {"electrons_per_atom": 1.9, "centre_eV": null, "lower_mark_eV": null, "upper_mark_eV": -1.4}, "Sb 5s": {"electrons_per_atom": 1.5, "centre_eV": -9.43, "lower_mark_eV": -10.5, "upper_mark_eV": -6.1}, "Sb 5p": {"electrons_per_atom": 3.6, "centre_eV": -2.6, "lower_mark_eV": -5.5, "upper_mark_eV": -0.9}}, "shares_within_0.3_eV_of_the_valence_band_top_percent": {"Sb 5p": 81, "In 5p": 14, "Al 3p": 3, "the rest": 2}, "shares_within_0.3_eV_of_the_conduction_band_bottom_percent": {"In 5s": 36, "Sb 5s": 31, "Sb 5p": 13, "In 5p": 2, "Al 3p": 1, "the rest": 16}, "shares_of_the_highest_filled_state_percent": {"Sb 5p": 85, "In 5p": 10, "Al 3p": 2, "the rest": 2}, "shares_of_the_lowest_empty_state_percent": {"In 5s": 42, "Sb 5s": 38, "Sb 5p": 2, "the rest": 19}}, "ground_state": {"method": "r²SCAN+rVV10", "program": "our DFT code", "energy_above_hull_meV_per_atom": 8, "magnetic_order": "none"}, "notes_on_the_results": {"notes": ["Part of In 5p lies far down, among the s bands, which pull its lower mark down to −9.6 eV, and can pull its centre too, which comes out at −3.51 eV, so neither is given as a value.", "Part of Al 3p lies far down, among the s bands, which pull its lower mark down to −9.7 eV, and can pull its centre too, which comes out at −3.86 eV, so neither is given as a value.", "At the conduction-band bottom the band is so light that few k-points lie near it, so the shares within 0.3 eV of it may be off by 10 points."]}, "run_times": {"this_property": ["Our DFT code, r²SCAN+rVV10 single point with density of states (6 atoms, 7×7×7 k-mesh, 13×13×13 k-mesh for the density of states): 21 s on 16 vCPUs (AMD EPYC)."]}}